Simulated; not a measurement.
{"formula": "MgRhPt6", "space_group": "P4/mmm", "property": "relaxed structure and formation energy", "method": {"name": "r²SCAN", "program": "our DFT code", "known_error": "On alloys and other crystals with few anions or none in our tests, it missed measured formation enthalpies by 0.05 eV per atom and volumes by 1.5% on average. Its competing phases and elements may have used any of our builds. Put on one zero, their energies agreed within 0.13 meV per atom in nine of ten, but about one magnetic run in fifty ended in another state."}, "notes": ["A learned potential took the relaxation's first steps, and DFT finished it. No distortion of lower symmetry was looked for, except any that an order of spins or orbitals brings, so the crystal may be unstable against one.", "The values with spin–orbit coupling rest on a further run, with no atom moved and the spins started along c. All the others leave it out. In our tests on six compounds, our DFT code and VASP differed by 0.01 eV per atom on average in the coupling's effect on the formation energy.", "The hull is built from a list of measured and predicted phases of these elements, in the same method. Most of those were relaxed by a learned potential and then loosely by DFT, which in a few left the potential's cell as it was.", "In our tests the cohesive energies of 22 transition metals missed by 0.4 eV per atom on average, and a compound carries its elements' errors in proportion.", "The states at the Fermi level are averaged over about 0.1 eV.", "A label such as Pt1 counts that element's sites, in the structure's order.", "The formation energy is relative to hcp Mg, fcc Rh and fcc Pt.", "Our list of phases has no other structure of this formula, so none was compared.", "The magnetic orders were compared without spin–orbit coupling, which is strong on Rh, and can change which is lowest.", "r²SCAN can give a metal moments that are too large, or that the real one lacks, and can choose the wrong order."], "values": {"formation_energy_eV_per_atom": -0.308, "energy_above_hull_meV_per_atom": 32, "cohesive_energy_eV_per_atom": 5.46, "band_gap_eV": 0.0, "states_at_fermi_level_per_eV_per_atom": 1.16, "unenhanced_sommerfeld_coefficient_mJ_per_K2_per_mol_of_atoms": 2.72, "density_g_per_cm3": 17.83, "volume_Å3_per_atom": 15.11, "magnetic_order": "ferromagnetic", "kind_of_order_is_decided_in_this_method": true, "net_moment_μB_per_formula_unit": 2.32, "formation_energy_with_spin_orbit_eV_per_atom": -0.295, "band_gap_with_spin_orbit_eV": 0.0, "states_at_fermi_level_with_spin_orbit_per_eV_per_atom": 1.15, "dimensions_of_bonding": 3, "is_polar": false, "nearest_neighbours_Å": {"Pt–Pt": 2.75, "Mg–Pt": 2.77, "Rh–Pt": 2.77}, "neighbours": {"Mg": "12 Pt (4 at 2.77 and 8 at 2.79 Å) [cuboctahedron]", "Rh": "12 Pt at 2.77 Å [cuboctahedron]", "Pt1": "2 Mg at 2.77 Å, 2 Rh at 2.77 Å and 8 Pt at 2.78 Å [cuboctahedron]", "Pt2": "8 Pt (2 at 2.75 and 6 at 2.78 Å), 2 Rh at 2.77 Å and 2 Mg at 2.79 Å [cuboctahedron]"}, "shortest_distances_of_other_pairs_Å": {"Mg–Rh": 3.91, "Mg–Mg": 3.95, "Rh–Rh": 3.95}, "lowest_mixture_of_other_formulas": [{"formula": "MgPt7", "space_group": "Fm-3m", "share_of_atoms": 0.667, "formation_energy_eV_per_atom": -0.348, "structure_is_from": "the Materials Project"}, {"formula": "MgPt3", "space_group": "Pm-3m", "share_of_atoms": 0.167, "formation_energy_eV_per_atom": -0.625, "structure_is_from": "the Materials Project"}, {"formula": "Rh3Pt", "space_group": "I4/mmm", "share_of_atoms": 0.167, "formation_energy_eV_per_atom": -0.023, "structure_is_from": "the Materials Project"}], "energy_above_that_mixture_meV_per_atom": 32}, "structure": {"cell": {"a": 5.533, "c": 3.948}, "sites": [["Mg", "1a", 0, 0, 0], ["Rh", "1c", 0.5, 0.5, 0], ["Pt", "2f", 0, 0.5, 0], ["Pt", "4k", 0.2515, 0.2515, 0.5]], "relaxed_in": "r²SCAN", "before_relaxation": {"source": "a calculated one from the Alexandria database", "space_group": "P4/mmm", "cell": {"a": 5.595, "c": 3.956}, "sites": [["Mg", "1a", 0, 0, 0], ["Rh", "1c", 0.5, 0.5, 0], ["Pt", "2f", 0, 0.5, 0], ["Pt", "4k", 0.2517, 0.2517, 0.5]]}}, "run_times": {"relaxation_and_ground_state": ["The learned potential PET-MAD, first guess at the structure, which DFT may not use (8 atoms): 12 s on 4 vCPUs (AMD EPYC).", "Our DFT code, r²SCAN single point, 10 runs: from 8 s (8 atoms, 300 k-points, light settings) to 31 s (8 atoms, 784 k-points, spin-polarised) on 4 vCPUs (Intel Xeon), summing to 3.0 min.", "Our DFT code, r²SCAN single point, 4 runs (spin-polarised): from 11 s (16 atoms, 160 k-points, light settings) to 24 s (32 atoms, 100 k-points, light settings) on 16 vCPUs (AMD EPYC), summing to 68 s.", "Our DFT code, r²SCAN relaxation, 2 runs (spin-polarised, 4 steps): 9 s (8 atoms, 300 k-points) and 15 s (16 atoms, 150 k-points) on 16 vCPUs.", "Our DFT code, r²SCAN single point with band energies (8 atoms, 784 k-points, bands at 194 k-points, spin-polarised): 17 s on 16 vCPUs (AMD EPYC).", "Our DFT code, r²SCAN single point with density of states (8 atoms, 250 k-points, 2,000-point k-mesh for the density of states, spin-polarised): 14 s on 16 vCPUs (Intel Xeon).", "Our DFT code, r²SCAN+SOC single point with density of states (8 atoms, 250 k-points, 2,000-point k-mesh for the density of states): 37 s on 16 vCPUs (AMD EPYC).", "Together these used 56 vCPU-minutes."]}}